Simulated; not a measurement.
{"formula": "Sc2Cu2Si3", "space_group": "Cmcm", "property": "relaxed structure and formation energy", "method": {"name": "r²SCAN", "program": "dft", "known_error": "On alloys and other crystals with few anions or none in our tests, it missed measured formation enthalpies by 0.05 eV per atom and volumes by 1.5% on average. Its competing phases and elements may have used any of our builds. Put on one zero, their energies agreed within 0.13 meV per atom in nine of ten, but about one magnetic run in fifty ended in another state."}, "notes": ["A learned potential took the relaxation's first steps, and DFT finished it. No distortion of lower symmetry was looked for, except any that an order of spins or orbitals brings, so the crystal may be unstable against one.", "The hull is built from a list of measured and predicted phases of these elements, in the same method. Most of those were relaxed by a learned potential and then loosely by DFT, which in a few left the potential's cell as it was.", "In our tests the cohesive energies of 22 transition metals missed by 0.4 eV per atom on average, and a compound carries its elements' errors in proportion.", "The states at the Fermi level are averaged over about 0.1 eV.", "A label such as Sc1 counts that element's sites, in the structure's order.", "The formation energy is relative to hcp Sc (ferromagnetic in r²SCAN, unlike the real metal; the moments lower that metal by about 40 meV per Sc atom), fcc Cu and diamond Si.", "Our list of phases has no other structure of this formula, so none was compared."], "structure": {"cell": {"a": 3.957, "b": 16.859, "c": 6.431}, "sites": [["Sc", "4c", 0, 0.0498, 0.25], ["Sc", "4c", 0, 0.845, 0.25], ["Cu", "8f", 0, 0.3078, 0.5566], ["Si", "4c", 0, 0.2228, 0.25], ["Si", "8f", 0, 0.4369, 0.0673]], "relaxed_in": "r²SCAN", "before_relaxation": {"source": "a calculated one from the Alexandria database", "space_group": "Cmcm", "cell": {"a": 3.969, "b": 16.964, "c": 6.476}, "sites": [["Sc", "4c", 0, 0.0504, 0.25], ["Sc", "4c", 0, 0.8455, 0.25], ["Cu", "8f", 0, 0.3081, 0.5564], ["Si", "4c", 0, 0.2228, 0.25], ["Si", "8f", 0, 0.4371, 0.0675]]}}, "values": {"formation_energy_eV_per_atom": -0.634, "energy_above_hull_meV_per_atom": 2, "cohesive_energy_eV_per_atom": 4.9, "band_gap_eV": 0.0, "states_at_fermi_level_per_eV_per_atom": 0.26, "unenhanced_sommerfeld_coefficient_mJ_per_K2_per_mol_of_atoms": 0.61, "density_g_per_cm3": 4.66, "volume_Å3_per_atom": 15.32, "magnetic_order": "none", "dimensions_of_bonding": 3, "is_polar": false, "nearest_neighbours_Å": {"Si–Si": 2.3, "Cu–Si": 2.32, "Sc–Si": 2.77}, "neighbours": {"Sc1": "9 Si (4 at 2.85, 1 at 2.92 and 4 at 2.99 Å), 4 Cu at 3.35 Å and 5 Sc (1 at 3.45, 2 at 3.63 and 2 at 3.67 Å)", "Sc2": "6 Si (4 at 2.77 and 2 at 2.86 Å), 6 Cu at 2.86 Å and 3 Sc (1 at 3.45 and 2 at 3.67 Å) [2 more Si at 3.41 Å]", "Cu": "4 Si (1 at 2.32, 2 at 2.39 and 1 at 2.44 Å), 3 Cu (1 at 2.49 and 2 at 2.87 Å) and 3 Sc at 2.86 Å", "Si1": "6 Cu (4 at 2.39 and 2 at 2.44 Å) and 3 Sc (2 at 2.86 and 1 at 2.92 Å)", "Si2": "2 Si at 2.30 and 2.35 Å, 1 Cu at 2.32 Å and 6 Sc (2 at 2.77, 2 at 2.85 and 2 at 2.99 Å)"}, "lowest_mixture_of_other_formulas": [{"formula": "Sc3Cu4Si4", "space_group": "Immm", "share_of_atoms": 0.786, "formation_energy_eV_per_atom": -0.652, "structure_is_from": "the Materials Project"}, {"formula": "ScSi", "space_group": "Cmcm", "share_of_atoms": 0.143, "formation_energy_eV_per_atom": -0.87, "structure_is_from": "the Materials Project"}, {"formula": "Si", "share_of_atoms": 0.071}], "energy_above_that_mixture_meV_per_atom": 2}, "notes_on_the_results": {"notes": ["The relaxed crystal is itself among the listed phases, one from Alexandria.", "No lower state came from starting with parallel spins.", "Its electrons could fill whole bands, but these overlap the next by at least 0.82 eV."]}, "run_times": {"relaxation_and_ground_state": ["The learned potential PET-MAD, first guess at the structure, which DFT may not use (14 atoms): 10 s on 4 vCPUs (Intel Xeon).", "r²SCAN single point, 5 runs (14 atoms): from 7 s (162 k-points, light settings) to 35 s (450 k-points) on 4 vCPUs, summing to 94 s.", "r²SCAN relaxation (14 atoms, 200 k-points, 5 steps): 22 s on 4 vCPUs (AMD EPYC 9R45).", "r²SCAN relaxation (14 atoms, 450 k-points, 3 steps): 3 s on one H100 GPU.", "r²SCAN single point with band energies (14 atoms, 240 k-points, bands at 186 k-points): 28 s on 4 vCPUs (Intel Xeon 6975P-C).", "Together these used 10 vCPU-minutes and 3 s of an H100."]}}